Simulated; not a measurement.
{"film": "amorphous InGaZnO₄", "defect": "an oxygen vacancy", "method": "Plane-wave PAW DFT in VASP 6.6.1, with the potentials In_d, Ga_d_GW, Zn, O and H, at 450 eV, in a periodic amorphous cell of about 72 metal atoms, made self-consistent at the one k-point (¼, ¼, ¼). Each run begins with a rough one in PBEsol, which in a charged cell gives a BRMIX warning, as it starts from neutral atoms. Every run is a single point at a structure that r²SCAN relaxed in our DFT code, in a cell that a learned potential had quenched. A defect's structure is a minimum from a search about one site. It needn't be the lowest there, nor its charge the stable one. The cell has one defect for about 100 O, and a uniform background cancels any charge. Its O are matched to the perfect film's by the least movement, which also names any vacant site, and a distance from the defect is from the nearest of that site and its H. r²SCAN and LAK are meta-GGAs, and HSE06 is a screened hybrid. A hyperfine coupling, as ESR or ENDOR sees it, is between the cell's one unpaired electron and a nucleus, with the atoms at rest, scalar relativity and no spin–orbit coupling. It has an isotropic (Fermi contact) part and a dipolar one, and its principal values include both. The core's polarisation is included for O, and left out for the metals. The nuclear g-factors are 5.586 for ¹H, −0.758 for ¹⁷O, 1.231 for ¹¹⁵In, 1.344 for ⁶⁹Ga and 0.350 for ⁶⁷Zn, from PySCF's table. An atom's spin is that within its own sphere, so the atoms' spins add up to less than one, and H's small sphere holds only about 37% of a neutral H atom's. The spread is the share of the atoms over which the spin lies, by the participation ratio of their spins' sizes. The pattern's standard deviation is that in field of all the ESR lines together, resolved splittings included, from the couplings of all the cell's In, Ga and H, taken as those isotopes, over all directions, at a g of 2 and in a much greater field. It isn't one line's width, and where one nucleus gives most of it, ESR may see separate lines. In, Ga and Zn count as bonded to O within 2.65, 2.35 and 2.5 Å, and to H within 2.45, 2.2 and 2.25, and H to O within 1.3.", "film's_making": "The film is modelled by 8 cubic, periodic and stoichiometric cells of 168 atoms, with no surface and no hydrogen of their own. A learned potential cooled each from a melt, at 10 K/ps from 1,900 to 700 K, at no pressure. r²SCAN relaxed the cells to zero pressure, though a cube keeps a shear stress of about 1 GPa, and aged them: it put a vacancy (neutral, and +2) or a proton at each O, or a hydride beside each metal atom, relaxed, undid that and relaxed again, and kept any form that was over 0.04 eV lower with no O–O or metal–metal bond. A wider search can still find lower ones. A sputtered or ALD film isn't made so, and its structure may differ.", "known_errors": "Such a form is almost never the stable one, and many sites have none. Of about 2,100, 99% lay over the mean of the two neighbouring charges in HSE06, and a neutral H atom by 1.7 to 3.2 eV. In eight small radicals in r²SCAN, each element's largest principal values were on average within 3% of those of PySCF with all electrons. In another, whose spin lies in a p orbital of O, r²SCAN's isotropic part there was 50% too large, and HSE06's 4%. At a Zn with spin in its d shell, the core's term that is left out can exceed the isotropic coupling. In six defects' cells in r²SCAN, four k-points moved the largest isotropic coupling by at most 3%, though in three the gap closed, so a larger cell, which wasn't tried, might not hold the electron so. LAK's and HSE06's values are at r²SCAN's structure, and would differ at their own. No second code has repeated a film.", "lab_check": "Against the largest principal values at ten nuclei, of interstitial Zn in ZnSe, H in CaF₂, muonium in MgO and the radicals ZnH, GaO and InO, HSE06's median miss was 5%, with eight within 30%, which passes our bars of 15% and three quarters. r²SCAN's was 5%, and LAK's 6%. But the only Ga and In among them, in GaO and InO, were 46 and 68% too small in HSE06, 30 and 44% in r²SCAN, and 10 and 12% in LAK. We found no measured coupling of a vacancy, or in a film.", "series": "Hyperfine couplings: oxygen vacancies in amorphous InGaZnO₄", "cell": {"name": "cell 8, site 155", "atoms_with_no_defect": "In24 Ga24 Zn24 O96", "side_Å": 12.92, "film's_density_g/cm³": 5.84}, "charge": "+1", "metals_about_the_vacant_site_in_the_perfect_film": "In3Zn", "atoms_within_4_Å_of_the_defect_or_described_below,_by_their_numbers_in_this_cell,_xyz_in_Å": "the vacant site: 0.00 0.00 0.00; In 23: 1.60 -1.29 -0.08; In 8: -2.08 -1.09 0.02; In 21: -0.67 0.94 -2.07; Zn 65: -0.68 0.52 2.27; O 112: 1.10 -0.40 2.29; O 160: -0.54 -2.55 -0.17; O 118: -1.32 -1.10 -2.11; O 115: -2.40 0.98 -0.86; O 150: -0.07 2.70 -1.04; O 96: -1.21 2.24 1.60; Zn 67: 0.49 2.87 0.90; O 108: -2.37 -0.51 2.01; O 106: 3.13 -0.17 -1.05; O 89: 2.24 2.06 1.47; O 155: 1.08 0.55 -3.23; Ga 31: -0.26 -2.68 -2.19; O 102: 1.62 -2.57 -1.93; Zn 69: -2.34 2.87 -0.06; Zn 68: 3.38 1.58 -0.06; Ga 41: 2.35 0.89 2.88; O 154: 2.79 -2.45 1.05; Ga 30: 2.88 0.69 -2.69; In 12: -0.97 -4.45 0.65", "about_this_form": ["In r²SCAN this form's highest filled level lies over the conduction edge or within 0.6 eV of it, so in a larger cell the band may take its electrons."], "electrons": "one more than O²⁻, OH⁻, H⁻ and H₂ need", "spin's_spread": {"r²SCAN": 0.069, "LAK": 0.061, "HSE06": 0.052}, "atom_with_the_most_spin_in_its_sphere": {"r²SCAN": "In 23", "LAK": "In 23", "HSE06": "In 23"}, "nuclei,_which_are_any_H_and_the_atoms_with_the_most_spin_or_contact_density": [{"nucleus": "¹¹⁵In of atom 23", "neighbours": "O at 2.01, 2.13, 2.25, 2.49 and 2.58 Å; nearest metal Ga at 3.13 Å", "from_the_defect_Å": 2.06, "in_the_perfect_film": "O at 2.00, 2.06, 2.13 and 2.22 Å; nearest metal Ga at 3.20 Å", "moved_from_there_Å": 0.05, "spin_in_s,_p_and_d": {"r²SCAN": "0.102 0.056 0.000", "LAK": "0.112 0.063 -0.002", "HSE06": "0.121 0.057 0.002"}, "isotropic_coupling_MHz": {"r²SCAN": 3158, "LAK": 3215, "HSE06": 3430}, "principal_values_MHz": {"r²SCAN": [3100, 3104, 3269], "LAK": [3149, 3155, 3341], "HSE06": [3365, 3371, 3553]}}, {"nucleus": "¹⁷O of atom 106", "neighbours_(and_how_many_O_each_metal_has)": "Ga at 1.87 Å (5 O), Zn at 2.03 Å (4 O), In at 2.13 Å (5 O)", "from_the_defect_Å": 3.3, "in_the_perfect_film": "Ga at 1.86 Å (5 O), Zn at 2.02 Å (4 O), In at 2.13 Å (4 O)", "moved_from_there_Å": 0.03, "spin_in_s,_p_and_d": {"r²SCAN": "0.005 0.055 0.000", "LAK": "0.005 0.059 0.000", "HSE06": "0.005 0.057 0.000"}, "isotropic_coupling_MHz": {"r²SCAN": -41.4, "LAK": -44.2, "HSE06": -42.8}, "principal_values_MHz": {"r²SCAN": [-30.5, -30.8, -63.0], "LAK": [-33.4, -33.8, -65.5], "HSE06": [-31.3, -31.4, -65.7]}}, {"nucleus": "¹⁷O of atom 160", "neighbours_(and_how_many_O_each_metal_has)": "Ga at 2.04 Å (5 O), In at 2.12 Å (6 O), In at 2.13 Å (5 O), In at 2.49 Å (5 O)", "from_the_defect_Å": 2.61, "in_the_perfect_film": "Ga at 1.95 Å (5 O), In at 2.04 Å (6 O), In at 2.13 Å (6 O)", "moved_from_there_Å": 0.26, "spin_in_s,_p_and_d": {"r²SCAN": "0.010 0.032 0.000", "LAK": "0.010 0.037 0.000", "HSE06": "0.011 0.030 0.000"}, "isotropic_coupling_MHz": {"r²SCAN": -89, "LAK": -90, "HSE06": -100}, "principal_values_MHz": {"r²SCAN": [-82, -83, -102], "LAK": [-83, -83, -103], "HSE06": [-92, -93, -114]}}, {"nucleus": "¹¹⁵In of atom 21", "neighbours": "O at 2.11, 2.11, 2.13, 2.14 and 2.14 Å; nearest metal Ga at 2.98 Å", "from_the_defect_Å": 2.37, "in_the_perfect_film": "O at 2.12, 2.15, 2.16, 2.16, 2.20 and 2.21 Å; nearest metal Ga at 3.04 Å", "moved_from_there_Å": 0.17, "spin_in_s,_p_and_d": {"r²SCAN": "0.009 0.005 0.004", "LAK": "0.008 0.005 0.005", "HSE06": "0.010 0.007 0.004"}, "isotropic_coupling_MHz": {"r²SCAN": 280, "LAK": 229, "HSE06": 287}, "principal_values_MHz": {"r²SCAN": [270, 270, 299], "LAK": [217, 218, 252], "HSE06": [275, 276, 310]}}, {"nucleus": "¹¹⁵In of atom 8", "neighbours": "O at 2.08, 2.09, 2.13, 2.26 and 2.27 Å; nearest metal Zn at 3.10 Å", "from_the_defect_Å": 2.35, "in_the_perfect_film": "O at 2.12, 2.13, 2.13, 2.24, 2.26 and 2.34 Å; nearest metal Zn at 2.93 Å", "moved_from_there_Å": 0.11, "spin_in_s,_p_and_d": {"r²SCAN": "0.012 0.002 0.001", "LAK": "0.010 0.001 0.001", "HSE06": "0.013 0.003 0.001"}, "isotropic_coupling_MHz": {"r²SCAN": 360, "LAK": 289, "HSE06": 367}, "principal_values_MHz": {"r²SCAN": [355, 356, 370], "LAK": [283, 285, 300], "HSE06": [360, 362, 379]}}, {"nucleus": "¹¹⁵In of atom 12", "neighbours": "O at 2.12, 2.18, 2.21, 2.25, 2.33 and 2.48 Å; nearest metal Zn at 3.14 Å", "from_the_defect_Å": 4.6, "in_the_perfect_film": "O at 2.04, 2.17, 2.18, 2.26, 2.35 and 2.53 Å; nearest metal Zn at 3.12 Å", "moved_from_there_Å": 0.07, "spin_in_s,_p_and_d": {"r²SCAN": "0.009 0.003 0.001", "LAK": "0.008 0.004 0.001", "HSE06": "0.010 0.004 0.001"}, "isotropic_coupling_MHz": {"r²SCAN": 268, "LAK": 230, "HSE06": 265}, "principal_values_MHz": {"r²SCAN": [264, 264, 276], "LAK": [226, 226, 239], "HSE06": [260, 261, 274]}}], "ESR_pattern's_standard_deviation_mT": {"whole": {"r²SCAN": 329.8, "LAK": 333.7, "HSE06": 357.1}, "without_the_nucleus_that_adds_most": {"r²SCAN": 60.9, "LAK": 49.3, "HSE06": 59.7}}, "run_times": ["r²SCAN single point with spin, and hyperfine couplings, in VASP (167 atoms): 2,539 s on 16 vCPUs (AMD EPYC).", "LAK single point with spin, and hyperfine couplings, in VASP (167 atoms): 3,771 s on 16 vCPUs (Intel Xeon).", "HSE06 single point with spin, and hyperfine couplings, in VASP (167 atoms): 3,011 s on 32 vCPUs (AMD EPYC)."]}